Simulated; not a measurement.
{"formula": "CsPbBr3", "space_group": "Pm-3m", "property": "band gap under pressure", "method": {"name": "r²SCAN+rVV10, from cells of slightly less and more volume with the shape and atoms relaxed, at 0 K", "program": "dft", "known_error": "In our tests of r²SCAN on nine mostly stiff crystals without moments, the gap's dE/d ln V was on average 1.0 eV from the measured one and its dE/dP 7 meV per GPa, though a soft crystal's error per GPa can be many times that."}, "notes": ["The remaining notes are on the crystal's structure and ground state.", "A real form can lie above another if it is made at high pressure or temperature. DFT can also misrank two forms, as r²SCAN puts rutile above anatase, and hcp Co above bcc.", "Without spin–orbit coupling, the gap in r²SCAN+rVV10 of a compound of Pb, Bi or Po can be far wider than the real one, as it is in PbTe and Bi₂Te₃.", "With spin–orbit coupling a gap in r²SCAN+rVV10 is usually too narrow, so it needn't be nearer the real one than the gap without."], "caution": "Some of these results are doubtful; see the notes after them.", "values": {"gap_slope_with_pressure_meV_per_GPa": -190, "gap_slope_with_log_volume_eV": 4.38, "least_direct_gap_slope_with_log_volume_eV": 4.38, "hydrostatic_bulk_modulus_GPa": 23.0}, "measured": ["Measured on CsPbBr3 (orthorhombic perovskite, Pnma): bulk modulus 17.5 GPa (300 K, high-pressure synchrotron powder XRD).", "Measured on CsPbBr3 (Pnma): bulk modulus 15.5 GPa."], "structure": {"cell": {"a": 5.882}, "sites": [["Cs", "1a", 0, 0, 0], ["Pb", "1b", 0.5, 0.5, 0.5], ["Br", "3c", 0, 0.5, 0.5]], "relaxed_in": "r²SCAN+rVV10", "starting_structure": "a calculated one from the Materials Project"}, "ground_state": {"method": "r²SCAN+rVV10", "program": "dft", "energy_above_hull_meV_per_atom": 36, "band_gap_eV": 1.89, "band_gap_with_spin_orbit_eV": 0.62, "magnetic_order": "none"}, "notes_on_the_results": {"notes": ["With 2% less and more volume (steps of 0.02 in ln V), and the shape and atoms relaxed, the pressure changes by +0.48 and −0.44 GPa, which is a bulk modulus of 23.0 GPa.", "The r²SCAN+rVV10 gap changes by −90 meV when squeezed and by +85 meV when stretched, so dE/d ln V is 4.38 eV and dE/dP is −190.5 meV per GPa.", "The gap stays direct, so the least direct gap has nearly the same slope.", "Spin–orbit coupling more than halves the gap in r²SCAN+rVV10, so these values, which leave it out, may be far off.", "The remaining notes are on the crystal's structure and ground state.", "The crystal lies 36 meV per atom above another structure of this formula, one from the Materials Project in space group Pnma."]}, "run_times": {"this_property": ["r²SCAN+rVV10 relaxation in a fixed cell, 3 runs (5 atoms, 256 k-points, 1 step): 8 s each on 4 vCPUs (Intel Xeon), summing to 24 s.", "r²SCAN+rVV10 single point with band energies, 3 runs (5 atoms, 54 k-points, bands at 26 k-points): 6 s each on 4 vCPUs (Intel Xeon), summing to 18 s.", "Together these used 2.8 vCPU-minutes."]}}